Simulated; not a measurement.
{"property": "binding of a point defect to a dislocation", "host": "BAs", "host_structure": "zinc-blende", "dislocation": "30° Shockley partial", "burgers_vector": "1/6⟨112⟩, 1.95 Å long", "line": "⟨110⟩", "glide_plane": "{111}", "core": "As core", "form": "glide set, with its core atoms paired along the line", "defect": "Cu in place of B", "series": ["Substitutes for B, and its vacancy, at the 30° Shockley partial (As core) in BAs, by defect", "Cu in place of B at the dislocations of BAs, by dislocation"], "definition": "The defect's energy in the perfect crystal less that at its best place found at the core, each over the same cell without it, so that a positive value means attraction. The defect is defined by the atoms added and removed, and may take any shape. The main value has the Fermi level at the middle of each method's own gap, and on each side the charge that HSE06 makes stable there, among those found. The cores' own bands keep their filling.", "cell": "A periodic cell of 576 atoms, 13.5 Å long along the line, has two straight dislocations of opposite sign, joined by a ribbon of intrinsic stacking fault. Each lies 16 Å from the nearest other, and the cell was strained to cancel its mean stress, except along the line. The two cores are chemically unlike, and can carry opposite charges, which shifts each one's electrostatic potential. One dislocation takes the defect.", "method": "Plane-wave PAW DFT in our DFT code, at 0 K, with no vibrations or spin–orbit coupling. Every run has a cutoff of 330 eV (the middle of its fade, and below the program's default for many elements), with our DFT code's larger frozen core for As, and Gaussian smearing of 0.01 eV. r²SCAN relaxed the structures, at its own lattice. The values in HSE06 and a dielectric-dependent r²SCAN hybrid (10.7% exact exchange, which is 1/ε∞ in r²SCAN) are single points on those. Each supercell's energy follows our DFT code's search for lower electronic states, magnetic ones included. The reference is a perfect supercell of 576 atoms with the same length along the line. Forces are under 0.02 eV/Å, at the k-point (¼, ¼, ¼). Charged cells have Kumagai and Oba's correction, with r²SCAN's static permittivity (a mean of 9.4), and the two cells are aligned by the potential at the atoms farthest from the cores. A charge counts only where our own test finds its carriers bound to the defect, and not spread through the cell or along a core. A carrier that only a hybrid's own relaxation would trap is missed.", "search": "At the core the learned potential PET-MAD made 68 relaxations, from unlike sites and from random leaps. At each charge of the main search another learned potential relaxed 48 starts. DFT relaxed 23 structures: the lowest of those and some sites picked for their strain or bonding, and at other charges its own lowest and some with a bond opened. The perfect crystal was searched likewise, with 9 in DFT.", "known_errors": "This kind of calculation missed its small check against measurements. In Si, r²SCAN binds neutral O 44% and neutral B 90% more strongly than measured, and neutral Au 53% more weakly, though measurements average over sites. A weaker check of sites, mostly against images of nitride alloys, passed with 9 of 10: in eight cases in GaN, AlN and diamond (four from one experiment) r²SCAN puts the solute on the observed side of the core, as its size alone would, and in GaN it picks the dislocation that gathers more Al, but not the one that gathers more Mg. Binding energies in other hosts, and the charge levels, are unchecked. In 15 repeats, a cell with 1.8 times the atoms changed r²SCAN's binding by 0.025 eV (3%) on average, and by up to 0.08 eV (20%) for a charged dopant in GaAs. In 5, a longer line changed it by 0.016 eV (1%) on average. In 29 random cases, two searches from different seeds, one twice as wide and neither with exchanges of atoms, gave main values within 0.05 eV in 25. For a vacancy and an interstitial in SiC they differed by 0.6 and 0.7 eV (19 and 66%). In 6 cases the energy at some charge differed by over 0.1 eV, so the other charges and the levels are less sure. On 67 bindings in 14 semiconductors, r²SCAN in VASP differed by 0.024 eV (2%) on average, and at most by 0.18 eV (43%), for Cu in InP. That leaves out five in which VASP ended in another spin state, and those in which it gave no value. In 58 tests of r²SCAN, PBEsol and RPBE on small cells, these settings gave forces within 0.5% of those at 600 eV with the default cores.", "doubts": ["A charged defect's binding here includes the electrostatic potential of a charged line, which depends on the distance to the other core, and in a real crystal on its screening.", "Some of these results are doubtful; see the notes after them."], "charge": {"at_the_core": -1, "in_the_perfect_crystal": -1}, "binding_energy_eV": {"r²SCAN": 1.61, "HSE06": 1.7, "dielectric-dependent r²SCAN hybrid": 1.68}, "agreement": "All find attraction. They span 0.09 eV, or 5% of their mean size.", "by_charge": {"+2": {"r²SCAN at the core": "leaves holes in a band", "r²SCAN in the perfect crystal": "4 As at 2.22–2.25 Å, 0.0 μB, and metastable, as freeing carriers to a band gains 0.16 eV"}, "+1": {"r²SCAN at the core": "not calculated", "r²SCAN in the perfect crystal": "4 As at 2.22–2.25 Å, 1.0 μB"}, "0": {"r²SCAN at the core": "4 As at 2.24–2.29 Å, 0.0 μB", "r²SCAN in the perfect crystal": "4 As at 2.23 Å, 0.0 μB", "binding_eV": {"r²SCAN": 1.67, "HSE06": 1.8}}, "−1": {"r²SCAN at the core": "4 As at 2.22–2.29 Å, 1.0 μB", "r²SCAN in the perfect crystal": "4 As at 2.22–2.23 Å, 1.0 μB", "binding_eV": {"r²SCAN": 1.61, "HSE06": 1.7}}, "−2": {"r²SCAN at the core": "4 As at 2.19–2.29 Å, 0.0 μB", "r²SCAN in the perfect crystal": "4 As at 2.21 Å, 0.0 μB", "binding_eV": {"r²SCAN": 1.58, "HSE06": 1.62}}}, "charge_levels": {"about": "Transitions between the charges that count, in eV above the perfect crystal's valence edge, so with no shallow, hydrogen-like ones. HSE06 has only the charges that r²SCAN makes stable, or nearly so, in or near its gap, at the core or in the crystal. The core's are given only within the window in which the clean core stays neutral, as judged by the clean array's bands and by opening a bond to trap two carriers.", "r²SCAN": {"crystal's_gap": 1.4, "in_the_perfect_crystal": {"0/−1": 0.32, "−1/−2": 0.82}, "window": [0.11, 0.7], "at_the_core": {"0/−1": 0.38}, "binding_eV_with_the_Fermi_level_at_the_window's_ends": [1.67, 1.61]}, "HSE06": {"crystal's_gap": 1.84, "in_the_perfect_crystal": {"0/−1": 0.42, "−1/−2": 1.03}, "window": [0.12, 1.16], "at_the_core": {"0/−1": 0.52, "−1/−2": 1.11}, "binding_eV_with_the_Fermi_level_at_the_window's_ends": [1.8, 1.62]}}, "by_place": {"about": "r²SCAN's binding at each unlike place that it relaxed, with the charge 0 there and in the perfect crystal.", "columns": ["x from the core's middle (Å)", "y", "the clean site's volume (% over the crystal's)", "nearest atoms", "binding (eV)"], "rows": [[-1.8, 0.1, 6.4, "4 As at 2.24–2.29 Å", 1.67], [1.6, 0.0, 6.2, "4 As at 2.23–2.28 Å", 1.48], [0.3, 2.7, 6.0, "4 As at 2.27–2.29 Å", 1.38], [0.3, 2.7, 6.9, "4 As at 2.28–2.29 Å", 1.34], [-6.9, -8.3, 0.0, "4 As at 2.22–2.25 Å", 0.03, "between the dislocations"], [0.9, -5.6, -3.1, "4 As at 2.20–2.22 Å", -0.18]]}, "structures_in_r²SCAN": {"about": "Of the main states. Atoms are given in Å from the guest, with z along the line, and at the core y normal to {111}. The crystal's nearest neighbours are 2.07 Å apart. A Löwdin charge depends on its basis, and suits only a comparison of the two places.", "clean_core": {"period_ang": 6.77, "in_6.77_ang_of_line": {"rings_of_3_4_5_or_7_atoms": {"5": 3}, "atoms_without_their_four_usual_neighbours": {"As bonded to 1 As and 3 B": 2}}, "shortest_and_longest_bonds_ang": {"B–As": [2.01, 2.19], "As–As": [2.6, 2.6]}, "least_and_greatest_bond_angle_deg": [93, 125]}, "at_the_core": {"ang_from_the_core's_middle": 1.8, "side": "level with its middle", "clean_site's_Voronoi_volume_percent_over_the_crystal's": 6.4, "clean_site's_neighbours": {"As": 4}, "electron's_potential_energy_at_the_clean_site_over_the_far_atoms'_eV": -0.56, "nearest_atoms": "4 As at 2.22–2.29 Å", "ang_off_its_site": 0.05, "host_atoms_that_moved_over_0.3_bonds": 0, "Lowdin_charge_e": 0.79, "moment_added_to_the_cell_muB": 1.0, "guest's_Hirshfeld_moment_muB": 0.21, "charge_correction_eV": 0.1, "atoms": ["Cu 0.00 0.00 0.00", "As 1.84 -0.92 -0.83", "As -1.14 -0.75 1.78", "As 0.28 2.17 0.47", "As -1.15 -0.85 -1.78", "B -0.77 2.73 -1.29", "B -0.11 -0.07 -3.37", "B -3.00 -0.04 -1.62", "B 1.74 -2.92 -0.40", "B -1.18 -2.83 1.57", "B -0.17 -0.02 3.46", "B -3.01 -0.02 1.81", "As -0.22 -3.54 -0.20", "B -0.79 2.82 2.08", "As 0.19 2.00 -3.00", "B 2.27 2.75 0.69", "B -1.20 -2.90 -1.88", "B 3.62 -0.06 -0.68", "As -2.78 2.04 -1.40"]}, "in_the_perfect_crystal": {"nearest_atoms": "4 As at 2.22–2.23 Å", "ang_off_its_site": 0.02, "host_atoms_that_moved_over_0.3_bonds": 0, "Lowdin_charge_e": 0.8, "moment_added_to_the_cell_muB": 1.0, "guest's_Hirshfeld_moment_muB": 0.23, "charge_correction_eV": 0.1, "atoms": ["Cu 0.00 0.00 0.00", "As 0.00 2.22 -0.05", "As -2.09 -0.74 0.04", "As 1.06 -0.80 1.79", "As 1.11 -0.73 -1.79", "B 0.02 -0.03 3.39", "B 0.04 -0.01 -3.39", "B -0.97 2.79 1.68", "B -2.96 -0.01 -1.68", "B 1.97 2.80 -0.02", "B -1.98 -2.79 0.01", "B 1.02 -2.78 -1.71", "B 2.97 -0.03 1.71", "B -2.99 -0.02 1.72", "B -0.98 2.83 -1.72", "B 1.02 -2.83 1.74", "B 3.01 -0.02 -1.74"]}}, "notes_on_the_results": {"doubts": ["In r²SCAN the clean cell would itself take up charge at that Fermi level, so the neutral line isn't the true reference there."]}, "run_times": ["r²SCAN relaxation of the host alone in the dipole's cell, with a search for lower electronic states, in our DFT code (576 atoms): 33 s on one H100.", "a search of a defect's sites and shapes, with the learned potential PET-MAD, 2 runs (576 atoms): 267 to 346 s each on 16 vCPUs (AMD EPYC 9755).", "r²SCAN relaxation of the defect in the dipole's cell, with a search for lower electronic states, in our DFT code, 23 runs (576 atoms): 27 to 56 s each on one H100.", "relaxations with a learned potential, and not DFT, 9 runs (576 atoms): 4 to 10 s each on one shared H100.", "r²SCAN relaxation of the host after the guest has left, in the dipole's cell, with a search for lower electronic states, in our DFT code, 3 runs (576 atoms): 20 to 24 s each on one H100.", "HSE06 single point of the defect in the dipole's cell, with a search for lower electronic states, in our DFT code, 3 runs (576 atoms): 45 to 50 s each on one H100.", "HSE06 single point of the host alone in the dipole's cell, with a search for lower electronic states, in our DFT code (576 atoms): 39 s on one H100.", "r²SCAN relaxation of carriers that the clean core traps, in the dipole's cell, with a search for lower electronic states, in our DFT code, 2 runs (576 atoms): 25 to 28 s each on one H100.", "HSE06 single point of carriers that the clean core traps, in the dipole's cell, with a search for lower electronic states, in our DFT code (576 atoms): 38 s on one H100.", "dielectric-dependent r²SCAN hybrid single point of the defect in the dipole's cell, with a search for lower electronic states, in our DFT code (576 atoms): 52 s on one H100.", "dielectric-dependent r²SCAN hybrid single point of the host alone in the dipole's cell, with a search for lower electronic states, in our DFT code (576 atoms): 48 s on one H100.", "r²SCAN relaxation of the host alone in the perfect supercell, with a search for lower electronic states, in our DFT code (576 atoms): 20 s on one H100.", "r²SCAN relaxation of the defect in the perfect supercell, with a search for lower electronic states, in our DFT code, 9 runs (576 atoms): 29 to 80 s each on one H100.", "HSE06 single point of the defect in the perfect supercell, with a search for lower electronic states, in our DFT code, 5 runs (576 atoms): 47 to 512 s each on one H100.", "HSE06 single point of the host alone in the perfect supercell, with a search for lower electronic states, in our DFT code (576 atoms): 38 s on one H100.", "dielectric-dependent r²SCAN hybrid single point of the defect in the perfect supercell, with a search for lower electronic states, in our DFT code (576 atoms): 79 s on one H100.", "dielectric-dependent r²SCAN hybrid single point of the host alone in the perfect supercell, with a search for lower electronic states, in our DFT code (576 atoms): 47 s on one H100."]}